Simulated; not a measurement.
{"title": "The binding of Cl–N pairs in Cu", "host": {"structure": "face-centred cubic", "space_group": "Fm-3m (225)", "sites_in_the_supercell": 108, "its_shortest_side_Å": 10.7}, "method": "Plane-wave PAW DFT in VASP 6.6.1, at 0 K and with no zero-point energy, in one periodic supercell of the ideal crystal. The learned potential PET-MAD proposed starts, and r²SCAN relaxed them. PBEsol and RPBE are single points on those structures, scaled to each one's own volume, and might themselves prefer others. All three share r²SCAN's corrections for a denser k-mesh and for elastic images. Relaxations were at a fixed lattice, at 420 eV on a 2×2×2 shifted mesh. The pairs' began shaken, and any symmetry that they nearly ended with was then made exact. The guests' values are from final single points at 500 eV, on a 4×4×4 shifted mesh, with Gaussian smearing of 0.2 eV extrapolated to none. The denser mesh is 6×6×6 shifted, with r²SCAN's density held, so VASP warns of its stress and forces, which aren't used. The potential relaxed 33 placings of the pair, and r²SCAN 3 of those: the nearest few, and the potential's lowest. So a lower form, or a bound one further apart, can have been missed. Sites are compared without the correction for images, with a replaced atom going to the bulk. No run with a guest had spin.", "definitions": "A binding energy is the total energy of the two lone guests' cells, less that of the pair's cell and the perfect one, so it's positive where they attract. It's corrected for each cell's elastic energy with its periodic images, by point dipoles in an anisotropic continuum, from r²SCAN's stresses and stiffness in all three methods. Each guest is on the site that r²SCAN found lowest for it alone, of those listed as tried, and may shift in a pair. Only the lowest place of each sort is given, and another, such as a second kind of void, can lie within 0.03 eV. The host lacks only the atoms that the guests replace. No further vacancy, antisite or third guest takes part, and nothing precipitates, though any of those may lie far lower. Spins are collinear, with no spin–orbit coupling. A relaxation volume is that by which the free crystal would swell, and a moment is that in the atom's own sphere. A guest's neighbours are the host's atoms up to 0.35 Å beyond its nearest. A lone guest's offset of under 0.1 Å from its site may only be left from a shaken start.", "lab_check": "Pairs of a substitutional and an interstitial guest missed our mark against measurements. For O with Ti, V and Ta in Nb, r²SCAN binds too weakly by 0.19, 0.14 and 0.24 eV (27, 25 and 80%), so its mean error is 37% of their mean binding, where the mark was 30%. The signs and the order are right. Those measurements (Lauf and Altstetter, Acta Metall. 27, 1979) rest on a model of trapping in alloys of a few per cent. No other host, and no interstitial but O, was checked.", "known_errors": "The cell's size is probably the largest error. Going from 108 to 256 atoms moved r²SCAN's binding energy of the closest pair by 0.004 eV (2%) for Al–Al in Cu and 0.005 (10%) for Cu–Cu in Al, but by 0.08 (48%) for Ti–O in Al, whose greatest fell by 0.06 (60%). So one of under about 0.1 eV may be the cell's, even where the methods agree. Relaxing at the coarser settings can leave 0.02 eV, which is 20% of a weak binding of 0.1 eV. In five cases, denser meshes moved r²SCAN's by up to 0.024 eV (at most 14% of a case's largest), and the other two methods', with the shared correction, by up to 0.04 (at most 42%). In two, a higher cutoff with harder datasets moved them by up to 0.008 eV (5%). Those tests moved a lone guest's relaxation volume by up to 1.3 Å³ (20%). A harder search with the same potential, from another seed, found no lower pair in 6 of 6 cases. All these tests were in Al or Cu, but for one of the self-consistent mesh in Mo. Halving the smearing moves a binding energy by 0.005 eV on average (5% of a weak one), and by up to 0.025. No second code has repeated these values.", "host's_volume_per_atom_Å³": {"r²SCAN": 11.39, "PBEsol": 11.31, "RPBE": 12.41}, "lone_guests_in_r²SCAN": {"Cl": {"site": "in place of Cu", "other_sites_tried_eV_above_it": {"between the sites": 2.42}, "neighbours_Å": "2 Cu at 2.59, 3 Cu at 2.60, 2 Cu at 2.62, 2 Cu at 2.63, 1 Cu at 2.64, 2 Cu at 2.65", "off_its_site_Å": 0.04, "Bader_charge": -0.61, "relaxation_volume_Å³": 8.8, "principal_elastic_dipoles_eV": [8.9, 9.0, 9.0]}, "N": {"site": "between the sites", "other_sites_tried_eV_above_it": {"off-centre in a vacancy of Cu": 0.79}, "neighbours_Å": "6 Cu at 1.92", "Bader_charge": -1.2, "relaxation_volume_Å³": 10.0, "principal_elastic_dipoles_eV": [10.2, 10.2, 10.2]}}, "pairs": [{"distance_Å": 2.69, "binding_energy_eV": {"r²SCAN": 0.069, "PBEsol": 0.001, "RPBE": 0.04}, "of_which_the_corrections_eV": {"for_images": 0.046, "to_the_densest_mesh": -0.003}, "r²SCAN": {"shared_neighbours": 0, "change_in_relaxation_volume_Å³": 1.3, "host's_largest_move_Å": 0.27, "Cl": {"neighbours_Å": "4 Cu at 2.28", "off_its_site_Å": 0.7, "Bader_charge": -0.6}, "N": {"neighbours_Å": "1 Cu at 1.85, 4 Cu at 1.90", "Bader_charge": -1.13}}}, {"distance_Å": 3.25, "binding_energy_eV": {"r²SCAN": 0.331, "PBEsol": 0.273, "RPBE": 0.262}, "of_which_the_corrections_eV": {"for_images": 0.038, "to_the_densest_mesh": -0.016}, "r²SCAN": {"shared_neighbours": 0, "change_in_relaxation_volume_Å³": 0.1, "host's_largest_move_Å": 0.2, "Cl": {"neighbours_Å": "3 Cu at 2.42, 6 Cu at 2.65", "off_its_site_Å": 0.27, "Bader_charge": -0.61}, "N": {"neighbours_Å": "3 Cu at 1.90, 3 Cu at 1.95", "Bader_charge": -1.22}}}, {"distance_Å": 3.84, "binding_energy_eV": {"r²SCAN": 0.016, "PBEsol": 0.001, "RPBE": 0.011}, "of_which_the_corrections_eV": {"for_images": 0.037, "to_the_densest_mesh": -0.018}, "r²SCAN": {"shared_neighbours": 1, "change_in_relaxation_volume_Å³": 0.4, "host's_largest_move_Å": 0.2, "Cl": {"neighbours_Å": "1 Cu at 2.43, 2 Cu at 2.51, 1 Cu at 2.53, 2 Cu at 2.56, 1 Cu at 2.67, 2 Cu at 2.74, 2 Cu at 2.76", "off_its_site_Å": 0.25, "Bader_charge": -0.61}, "N": {"neighbours_Å": "1 Cu at 1.90, 3 Cu at 1.91, 1 Cu at 1.92, 1 Cu at 1.95", "Bader_charge": -1.21}}}], "greatest_binding_energy_of_these_eV": {"r²SCAN": 0.331, "PBEsol": 0.273, "RPBE": 0.262}, "the_methods'_agreement": {"the_closest_form": "attracts in r²SCAN and RPBE; is within 0.02 eV of no binding in PBEsol", "each_method's_lowest_form": "attracts in r²SCAN, PBEsol and RPBE", "methods_that_prefer_another_form_than_r²SCAN's_by_over_0.02_eV": "none"}, "pairing_constant": {"about": "The number of pairs over the product of the lone guests' numbers, all three counted per host atom, in a dilute solution at equilibrium. It's summed over the listed forms that bind, each by its number of orientations, and has no vibrational or magnetic entropy, so it's good only to an order of magnitude at best. It's less sure where a lone guest rattles on its site, as F does in Cu, whose 24 orientations could as well count as one. The guests may not move fast enough to reach it.", "log10_at_100_°C": {"r²SCAN": 5.4, "PBEsol": 4.6, "RPBE": 4.4}, "log10_at_400_°C": {"r²SCAN": 3.4, "PBEsol": 3.0, "RPBE": 2.9}}, "atoms_near_r²SCAN's_lowest_pair_Å": "Cl 0.00 0.00 0.00; N 1.88 -1.88 1.88; Cu 2.03 0.01 2.03; Cu 2.03 -2.03 -0.01; Cu -0.01 -2.03 2.03; Cu 1.94 -3.83 1.94; Cu 1.94 -1.94 3.83; Cu 3.83 -1.94 1.94; Cu -1.71 1.71 0.17; Cu -1.71 -0.17 -1.71; Cu 0.17 1.71 -1.71; Cu 2.02 1.71 0.15; Cu -1.71 -0.15 2.02; Cu 0.15 1.71 2.02; Cu 2.02 -0.15 -1.71; Cu -1.71 -2.02 0.15; Cu 0.15 -2.02 -1.71; Cu 0.13 -0.13 3.77; Cu 3.77 -0.13 0.13; Cu 0.13 -3.77 0.13; Cu 3.78 -0.13 3.78; Cu 0.13 -3.78 3.78; Cu 3.78 -3.78 0.13; Cu 3.75 -3.75 3.75", "run_times": ["a reference's energy against its size, by r²SCAN in VASP (1 atoms): 138 s on 32 vCPUs (AMD EPYC).", "a reference's energy against its size, by PBEsol in VASP (1 atoms): 50 s on 32 vCPUs (AMD EPYC).", "a reference's energy against its size, by RPBE in VASP (1 atoms): 55 s on 32 vCPUs (AMD EPYC).", "a relaxation by r²SCAN at the quick settings, in VASP, 13 runs (108 to 109 atoms): 539 to 4,954 s each on 32 vCPUs (AMD EPYC, Intel Xeon).", "the strained host, for its stiffness, by r²SCAN in VASP, 6 runs (1 atoms): 391 to 592 s each on 32 vCPUs (AMD EPYC).", "tests of the perfect cell for a distortion and a moment, by r²SCAN in VASP (108 atoms): 4,659 s on 32 vCPUs (AMD EPYC).", "a single point by r²SCAN at the final settings, and on a denser mesh with its density held, in VASP, 9 runs (108 to 109 atoms): 1,331 to 10,173 s each on 32 vCPUs (AMD EPYC, Intel Xeon).", "a search with the learned potential PET-MAD, 8 runs: 26 to 224 s each on 8 vCPUs (AMD EPYC, Intel Xeon).", "a single point by PBEsol at the final settings, in VASP, 6 runs (108 to 109 atoms): 366 to 2,341 s each on 32 vCPUs (AMD EPYC, Intel Xeon).", "a single point by RPBE at the final settings, in VASP, 6 runs (108 to 109 atoms): 449 to 2,351 s each on 32 vCPUs (AMD EPYC, Intel Xeon)."]}